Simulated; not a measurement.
{"formula": "CaPb2SnS4", "space_group": "P2/m", "property": "relaxed structure and formation energy", "method": {"name": "r²SCAN+rVV10", "program": "dft"}, "notes": ["A learned potential took the relaxation's first steps, and DFT finished it. No distortion of lower symmetry was looked for, except any that an order of spins or orbitals brings, so the crystal may be unstable against one.", "The hull is built from a list of measured and predicted phases of these elements, in the same method. Most of those were relaxed by a learned potential and then loosely by DFT, which in a few left the potential's cell as it was.", "Without spin–orbit coupling, which lowers free atoms of Tl, Pb, Bi and Po, the cohesive energy is too high.", "A label such as Pb1 counts that element's sites, in the structure's order.", "The formation energy is relative to fcc Ca, fcc Pb, grey Sn and orthorhombic S₈.", "Our list of phases has no other structure of this formula, so none was compared.", "Without spin–orbit coupling, the gap in r²SCAN+rVV10 of a compound of Pb, Bi or Po can be far wider than the real one, as it is in PbTe and Bi₂Te₃.", "With spin–orbit coupling a gap in r²SCAN+rVV10 is usually too narrow, so it needn't be nearer the real one than the gap without."], "caution": "Some of these results are doubtful; see the notes after them.", "values": {"formation_energy_eV_per_atom": -1.051, "energy_above_hull_meV_per_atom": 37, "cohesive_energy_eV_per_atom": 4.07, "band_gap_eV": 0.23, "gap_is_direct": false, "least_direct_gap_eV": 0.28, "density_g_per_cm3": 5.83, "volume_Å3_per_atom": 24.96, "magnetic_order": "none", "formation_energy_with_spin_orbit_eV_per_atom": -0.988, "band_gap_with_spin_orbit_eV": 0.0, "states_at_fermi_level_with_spin_orbit_per_eV_per_atom": null, "dimensions_of_bonding": 3, "is_polar": false, "nearest_neighbours_Å": {"Ca–S": 2.86, "Sn–S": 2.89, "Pb–S": 2.96}, "neighbours": {"Ca": "6 S at 2.86 Å [CaS₆ octahedron]", "Pb1": "6 S at 2.96 Å [PbS₆ octahedron]", "Pb2": "6 S at 2.99 Å [PbS₆ octahedron]", "Sn": "6 S at 2.89 Å [SnS₆ octahedron]", "S1": "1 Ca at 2.86 Å, 2 Sn at 2.89 Å and 3 Pb (2 at 2.96 and 1 at 2.99 Å)", "S2": "2 Ca at 2.86 Å, 1 Sn at 2.89 Å and 3 Pb (1 at 2.96 and 2 at 2.99 Å)"}, "lowest_mixture_of_other_formulas": [{"formula": "PbSnS2", "space_group": "Pmc2_1", "share_of_atoms": 0.5, "formation_energy_eV_per_atom": -0.598, "structure_is_from": "the Materials Project"}, {"formula": "CaS", "space_group": "Fm-3m", "share_of_atoms": 0.25, "formation_energy_eV_per_atom": -2.485, "structure_is_from": "the Materials Project"}, {"formula": "PbS", "space_group": "Fm-3m", "share_of_atoms": 0.25, "formation_energy_eV_per_atom": -0.671, "structure_is_from": "the Materials Project"}], "energy_above_that_mixture_meV_per_atom": 37}, "structure": {"cell": {"a": 7.165, "b": 4.122, "c": 7.165, "beta": 109.32}, "sites": [["Ca", "1a", 0, 0, 0], ["Pb", "1f", 0, 0.5, 0.5], ["Pb", "1g", 0.5, 0, 0.5], ["Sn", "1e", 0.5, 0.5, 0], ["S", "2m", 0.2502, 0, 0.7618], ["S", "2n", 0.2422, 0.5, 0.2359]], "relaxed_in": "r²SCAN+rVV10", "before_relaxation": {"source": "a calculated one from the Alexandria database", "space_group": "P2/m", "cell": {"a": 7.229, "b": 4.161, "c": 7.23, "beta": 109.34}, "sites": [["Ca", "1a", 0, 0, 0], ["Pb", "1f", 0, 0.5, 0.5], ["Pb", "1g", 0.5, 0, 0.5], ["Sn", "1e", 0.5, 0.5, 0], ["S", "2m", 0.2501, 0, 0.7616], ["S", "2n", 0.242, 0.5, 0.2358]]}}, "notes_on_the_results": {"notes": ["The values with spin–orbit coupling rest on a further run, with no atom moved. All the others leave it out. In our tests on four compounds of Pb, formation energies lay 0.12 eV per atom below measured enthalpies on average without the coupling, and 0.03 below with it. Its states at the Fermi level have no value with spin–orbit coupling, since the mesh of k-points doesn't resolve so few.", "With a gap as narrow as this crystal's, r²SCAN+rVV10 can put the wrong valley lowest, as it does in Ge.", "Through its 6 S, Ca shares edges with 2 Ca, 6 Pb and 4 Sn, and corners with 6 Pb. Through its 6 S, Pb1 shares edges with 4 Ca, 6 Pb and 2 Sn, and corners with 6 Sn. Through its 6 S, Pb2 shares edges with 2 Ca, 6 Pb and 4 Sn, and corners with 6 Ca. Through its 6 S, Sn shares edges with 4 Ca, 6 Pb and 2 Sn, and corners with 6 Pb.", "No moments survive from a start with parallel spins.", "The band gap is indirect, from Γ to the zone-boundary point k = (0.5, 0.5, −0.5). The least direct gap lies at Γ. Here k is in the reciprocal axes of the conventional cell.", "With spin–orbit coupling it has no gap, as the valence and conduction bands touch."], "on_the_method": {"known_error": "On compounds with a large volume per atom in our tests, it missed measured formation enthalpies by 0.06 eV per atom and volumes by 1.7% on average. Its competing phases and elements may have used any of our builds. Put on one zero, their energies agreed within 0.13 meV per atom in nine of ten, but about one magnetic run in fifty ended in another state."}}, "run_times": {"relaxation_and_ground_state": ["The learned potential PET-MAD, first guess at the structure, which DFT may not use (8 atoms): 22 s on 4 vCPUs (Intel Xeon).", "r²SCAN+rVV10 single point, 4 runs (8 atoms): from 5 s (54 k-points, light settings) to 16 s (48 k-points, spin-polarised) on 4 vCPUs (Intel Xeon), summing to 39 s.", "r²SCAN+rVV10 relaxation, 2 runs (8 atoms): 8 s (96 k-points, 6 steps) and 16 s (210 k-points, 4 steps) on 16 vCPUs (Intel Xeon).", "r²SCAN+rVV10 single point with band energies (8 atoms, 120 k-points, bands at 210 k-points): 8 s on 16 vCPUs (Intel Xeon).", "r²SCAN+rVV10 single point with band energies (8 atoms, 120 k-points, bands at 30 k-points): 12 s on 4 vCPUs (Intel Xeon).", "r²SCAN+rVV10+SOC single point with band energies (8 atoms, 54 k-points, bands at 10 k-points): 10 s on 16 vCPUs (Intel Xeon).", "r²SCAN+rVV10+SOC single point with density of states (8 atoms, 96 k-points, 768-point k-mesh for the density of states): 46 s on 16 vCPUs (Intel Xeon).", "Together these used 28 vCPU-minutes."]}}